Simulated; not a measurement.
{"formula": "Cu2HfGa", "space_group": "Fm-3m", "property": "relaxed structure and formation energy", "method": {"name": "r²SCAN", "program": "dft", "known_error": "On alloys and other crystals with few anions or none in our tests, it missed measured formation enthalpies by 0.05 eV per atom and volumes by 1.5% on average. Its competing phases and elements may have used any of our builds. Put on one zero, their energies agreed within 0.13 meV per atom in nine of ten, but about one magnetic run in fifty ended in another state."}, "notes": ["A learned potential took the relaxation's first steps, and DFT finished it. No distortion of lower symmetry was looked for, except any that an order of spins or orbitals brings, so the crystal may be unstable against one.", "The values with spin–orbit coupling rest on a further run, with no atom moved. All the others leave it out.", "The hull is built from a list of measured and predicted phases of these elements, in the same method. Most of those were relaxed by a learned potential and then loosely by DFT, which in a few left the potential's cell as it was.", "In our tests the cohesive energies of 22 transition metals missed by 0.4 eV per atom on average, and a compound carries its elements' errors in proportion.", "The states at the Fermi level are averaged over about 0.1 eV.", "The formation energy is relative to fcc Cu, hcp Hf and α-Ga."], "structure": {"cell": {"a": 6.141}, "sites": [["Cu", "8c", 0.25, 0.25, 0.25], ["Hf", "4a", 0, 0, 0], ["Ga", "4b", 0.5, 0.5, 0.5]], "relaxed_in": "r²SCAN", "before_relaxation": {"source": "a calculated one from the Alexandria database", "space_group": "Fm-3m", "cell": {"a": 6.199}, "sites": [["Cu", "8c", 0.25, 0.25, 0.25], ["Hf", "4a", 0, 0, 0], ["Ga", "4b", 0.5, 0.5, 0.5]]}}, "values": {"formation_energy_eV_per_atom": -0.278, "energy_above_hull_meV_per_atom": 72, "cohesive_energy_eV_per_atom": 4.53, "band_gap_eV": 0.0, "states_at_fermi_level_per_eV_per_atom": 0.27, "unenhanced_sommerfeld_coefficient_mJ_per_K2_per_mol_of_atoms": 0.63, "density_g_per_cm3": 10.77, "volume_Å3_per_atom": 14.47, "magnetic_order": "none", "formation_energy_with_spin_orbit_eV_per_atom": -0.276, "band_gap_with_spin_orbit_eV": 0.0, "states_at_fermi_level_with_spin_orbit_per_eV_per_atom": 0.27, "dimensions_of_bonding": 3, "is_polar": false, "nearest_neighbours_Å": {"Cu–Ga": 2.66, "Cu–Hf": 2.66}, "neighbours": {"Cu": "4 Hf at 2.66 Å, 4 Ga at 2.66 Å and 6 Cu at 3.07 Å", "Hf": "8 Cu at 2.66 Å and 6 Ga at 3.07 Å", "Ga": "8 Cu at 2.66 Å and 6 Hf at 3.07 Å"}, "lowest_mixture_of_other_formulas": [{"formula": "HfCuGa", "space_group": "P6_3mc", "share_of_atoms": 0.75, "formation_energy_eV_per_atom": -0.467, "structure_is_from": "Alexandria"}, {"formula": "Cu", "share_of_atoms": 0.25}], "energy_above_that_mixture_meV_per_atom": 72}, "notes_on_the_results": {"notes": ["Another structure of this formula, one from Alexandria in space group P6_3/mmc, lies 46 meV per atom below the crystal. That structure has a formation energy of −0.324 eV per atom and 14.8 Å³ per atom, and is listed with 8 atoms in its primitive cell. On its own mesh of k-points, that structure's gap is zero in r²SCAN.", "The relaxed crystal is itself among the listed phases, one built by analogy with a form of Cu₂HfAl.", "No lower state came from starting with parallel spins."]}, "run_times": {"relaxation_and_ground_state": ["The learned potential PET-MAD, first guess at the structure, which DFT may not use (4 atoms): 14 s on 4 vCPUs (AMD EPYC).", "r²SCAN single point, 4 runs (4 atoms): from 4 s (8×8×8 k-mesh, light settings) to 7 s (6×6×6 k-mesh, spin-polarised) on 4 vCPUs (Intel Xeon), summing to 23 s.", "r²SCAN relaxation, 2 runs (4 atoms): 11 s (9×9×9 k-mesh, 5 steps) and 15 s (15×15×15 k-mesh, 4 steps) on 4 vCPUs (Intel Xeon).", "r²SCAN single point with band energies (4 atoms, 9×9×9 k-mesh, bands at 132 k-points): 9 s on 4 vCPUs (Intel Xeon).", "r²SCAN single point with density of states (4 atoms, 13×13×13 k-mesh): 12 s on 4 vCPUs (Intel Xeon).", "r²SCAN+SOC single point with density of states (4 atoms, 13×13×13 k-mesh): 6 s on 16 vCPUs (AMD EPYC).", "Together these used 7.2 vCPU-minutes."]}}